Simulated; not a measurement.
{"formula": "K3EuF7", "space_group": "Cm", "property": "orbital make-up of the electronic states", "method": {"name": "r²SCAN, with Löwdin's projections of the states", "program": "our DFT code", "known_error": "In our tests on 61 crystals, our DFT code and VASP agreed within 0.05 eV on a centre and 1 point on a share nine times in ten, but another choice of orbitals often changes a share by 10 to 60% of itself, and typically moves a centre by 0.1 eV, or by 0.3 for an early metal's d and 0.7 for a metal's p."}, "notes": ["Our DFT code projects the states on free atoms' orbitals, made orthogonal by Löwdin's method, and our own script averages over energy, so counts and shares are approximate.", "A shell's centre is the mean energy of the middle 80% of its filled states, over all its element's atoms, and its marks are the means around their 10% and 90% points. Its count includes its share of the bonds, so a formally empty shell has one too.", "What a shell has below the lowest energy that is counted, as in the 2s bands of N, O and F, is left out, so its count can be short.", "Energies are from the valence-band top, and states are counted down to −12 eV, or −17 for K 3p. A shell may have gaps between its marks, so its centre is a mean and needn't be a level. Weight in a distant band can pull a mark far out, and the centre too.", "The shares of the highest filled and the lowest empty state are means over any states that are degenerate with them. Those within 0.3 eV can differ, since a flatter band nearby can outweigh that state.", "The rest of the states lies in shells that aren't named, such as most elements' outer s, or in no orbital, as between the atoms. Most metals' empty p shells aren't projected on, so their neighbours' counts and shares take in part of that weight.", "The d shell of Eu is wide enough to take in part of the neighbours' states, so its weight in the filled states can be too high.", "These states are calculated without spin–orbit coupling, which would split Eu 4f.", "The remaining notes are on the crystal's structure and ground state.", "r²SCAN puts Eu's filled 4f levels too high, which narrows the gap of a compound of divalent Eu or closes it, and its volume can be 5% too small. It also binds trivalent Eu too weakly, by about 0.6 eV for each Eu atom beyond its usual error, in our test against measurement.", "Beside the open 4f shell of trivalent Ce, Eu or Yb, the gap in r²SCAN usually opens at the 4f levels, and was 4 to 8 times too narrow in our tests on five oxides.", "r²SCAN can choose the wrong magnetic order, or give one to a crystal that really has none."], "caution": "The crystal's structure or ground state is in some doubt; see the notes after the results.", "structure": {"cell": {"a": 8.701, "b": 8.171, "c": 7.1, "beta": 125.4}, "sites": [["K", "2a", 0, 0, 0], ["K", "4b", -0.0012, 0.2661, 0.521], ["Eu", "2a", 0.4561, 0, 0.9872], ["F", "2a", 0.1362, 0, 0.7584], ["F", "2a", 0.3626, 0, 0.2225], ["F", "2a", 0.6452, 0, 0.8752], ["F", "4b", 0.1223, 0.3081, 0.2377], ["F", "4b", 0.3629, 0.2167, 0.7669]], "relaxed_in": "r²SCAN", "starting_structure": "a calculated one from the Alexandria database"}, "values": {"filled_shells": {"K 3p": {"electrons_per_atom": 6.0, "centre_eV": -9.39, "lower_mark_eV": -9.5, "upper_mark_eV": -9.3}, "Eu 5d": {"electrons_per_atom": 1.1, "centre_eV": -1.98, "lower_mark_eV": -2.5, "upper_mark_eV": -1.6}, "Eu 4f": {"electrons_per_atom": 5.9, "centre_eV": -1.55, "lower_mark_eV": -2.4, "upper_mark_eV": -0.6}, "F 2p": {"electrons_per_atom": 5.6, "centre_eV": -1.17, "lower_mark_eV": -2.1, "upper_mark_eV": -0.3}}, "shares_within_0.3_eV_of_the_valence_band_top_percent": {"F 2p": 91, "Eu 4f": 7, "the rest": 2}, "shares_within_0.3_eV_of_the_conduction_band_bottom_percent": {"Eu 4f": 60, "F 2p": 37, "the rest": 2}, "shares_of_the_highest_filled_state_percent": {"F 2p": 98, "Eu 4f": 1, "the rest": 1}, "shares_of_the_lowest_empty_state_percent": {"Eu 4f": 65, "F 2p": 32, "the rest": 3}, "other_spins_edge_below_the_valence_band_top_eV": 0.1, "other_spins_edge_above_the_conduction_band_bottom_eV": 3.79, "top_and_bottom_have_opposite_spins": false}, "ground_state": {"method": "r²SCAN", "program": "our DFT code", "energy_above_hull_meV_per_atom": 15, "magnetic_order": "ferromagnetic"}, "notes_on_the_results": {"notes": ["The highest energy at which K 3p holds most of the states is −9.21 eV, and the next band begins 6.55 eV above that.", "The remaining notes are on the crystal's structure and ground state.", "Its Eu has a moment of about 6 μB, which marks it as trivalent, or nearly so. The real trivalent ion has no moment in its ground state, since its orbital moment, which is left out here, cancels its spin. r²SCAN also puts its one empty majority-spin 4f level at or just above the Fermi level, which closes any real gap or makes it far too narrow."]}, "run_times": {"this_property": ["Our DFT code, r²SCAN single point with density of states (11 atoms, 6×6×6 k-mesh, 11×11×11 k-mesh for the density of states, spin-polarised): 4.0 min on 16 vCPUs (Intel Xeon)."]}}